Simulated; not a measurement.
{"formula": "CaYbAgSi3", "space_group": "Fmmm", "property": "plasma frequency and Fermi velocity", "method": {"name": "r²SCAN", "program": "The DFT code and BoltzTraP2 26.3.1", "known_error": "In our tests on 28 metals, its plasma frequencies missed the measured ones by 13% in the median and were mostly too high, most of all in the magnets Fe and FeSn, at 1.7 and 2.6 times the measured."}, "notes": ["BoltzTraP2 interpolated the bands from 381 irreducible k-points. The sums over the Fermi surface are at 300 K, without spin–orbit coupling. The plasma frequency is Drude's, unscreened. All electrons are taken to have one mean free path λ, which isn't calculated. Correlations that make electrons heavier are left out.", "The remaining notes are on the crystal's structure and ground state.", "r²SCAN binds trivalent Yb too weakly, by about 0.6 eV for each Yb atom beyond its usual error, and divalent YbCl₂ by 0.4, in our tests against measurement. It also puts Yb's filled 4f levels too high, which narrows the gap of a compound of divalent Yb or closes it."], "caution": "The crystal's structure or ground state is in some doubt; see the notes after the results.", "values": {"plasma_frequency_eV": 1.98, "rms_fermi_velocity_1e5_m_per_s": 3.1, "resistivity_times_mean_free_path_1e-16_ohm_m2": 41.8, "lowest_plasma_frequency_eV": 1.5, "highest_plasma_frequency_eV": 2.48, "resistivity_times_mean_free_path_along_best_axis_1e-16_ohm_m2": 27.8, "resistivity_times_mean_free_path_along_worst_axis_1e-16_ohm_m2": 71.1}, "structure": {"cell": {"a": 8.257, "b": 8.386, "c": 14.367}, "sites": [["Ca", "8f", 0.25, 0.25, 0.25], ["Yb", "8h", 0, 0.2554, 0], ["Ag", "8i", 0, 0, 0.1674], ["Si", "8i", 0, 0, 0.3395], ["Si", "16n", 0.2455, 0, 0.4197]], "relaxed_in": "r²SCAN", "starting_structure": "a calculated one from the Open Quantum Materials Database"}, "ground_state": {"method": "r²SCAN", "program": "dft", "energy_above_hull_meV_per_atom": 0, "magnetic_order": "none"}, "notes_on_the_results": {"notes": ["The plasma frequency is 2.48 eV along a, 1.82 along c and 1.50 along b, with a root mean square of 1.98. On their own k-mesh, these sums have 0.32 states per eV and atom at the Fermi level.", "The resistivity times λ is 27.8 × 10⁻¹⁶ Ω m² along a, 45.9 along c and 71.1 along b, with a harmonic mean of 41.8.", "The remaining notes are on the crystal's structure and ground state.", "Spin–orbit coupling takes the ground state's density of states at the Fermi level from 0.35 to 0.89 per eV per atom. So large a change may come from a sharp peak, and is then unreliable."]}, "run_times": {"this_property": ["r²SCAN single point with band energies, 5 runs (12 atoms, 192 k-points): from 27 s (bands at 320 k-points) to 38 s (bands at 62 k-points) on 16 vCPUs (Intel Xeon), summing to 2.7 min.", "BoltzTraP2, band interpolation and Boltzmann transport, 3 runs (12 atoms, 17 bands): from 8 s (152 irreducible k-points) to 10 s (381 irreducible k-points) on 4 vCPUs (AMD EPYC), summing to 27 s.", "Together these used 45 vCPU-minutes."]}}